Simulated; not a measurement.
{"material": "amorphous Al₇₆Si₁₉Zr₅ oxide", "family": "silicate glasses and oxynitrides", "design": {"base": "Al", "second": "Si", "second_percent": 19, "third": "Zr", "third_percent": 5, "fourth": null, "fourth_percent": 0, "nitrogen": 0}, "nominal_atomic_percent": {"Al": 29.01, "O": 61.83, "Si": 7.25, "Zr": 1.91}, "method": "One cell of this glass, which learned potentials quenched from the melt and DFT then relaxed. One cell's values scatter about the glass's. Springs kept the hot anions from pairing. So fast a quench leaves more disorder than a real glass has, and the composition may really crystallise or unmix. VASP then calculated the cells in r²SCAN+rVV10 at one k-point, without spin. A cell counts as relaxed if no force is over 0.15 eV/Å. A learned potential proposes how the ions follow a strain or a field, and directions in which it slides are pinned. That can leave one cell's modulus a fifth too high. The moduli are Voigt's averages, an upper bound. Neighbours are counted within 1.32 times the cation's usual distance to its three nearest anions, and their means are over the cations. The mean bond length averages each kind of bond's median. The formation energy is from the elements' crystals and molecules, whose runs had their own cutoff and k-meshes, with no correction. The electrons' responses are plain r²SCAN's. The spectrum is of independent electrons on a finer mesh, with the empty bands raised by HSE06's shift. Tauc's line is fitted where α is 30,000 to 200,000 per cm, and no gap is given where it ends well below the cells' lowest transitions. The index is at 633 nm, from ε∞ in a finite field, with that spectrum's dispersion.", "check_against_measurements": {"summary": "Against measurements on dense films and bulk glasses of oxides and oxynitrides, this method's mean error, and its root-mean-square error in a change, were: density 1% low and 5% (45 cases); Young's modulus 18% low and 21% (29 cases); index 1% high and 3% (34 cases); dielectric constant κ 3% low and 37% (76 cases); Tauc gap 13% low and 23% (31 cases, and 1 with no value). Over amorphous materials of all sorts, they were 1% high and 2% for 50 bond lengths, and 1% high and 13% for 53 coordination numbers. No formation energy or thermal conductivity was compared.", "properties": {"density": {"bar": "met", "least_change_taken_as_resolved": "12%"}, "Young's modulus": {"bar": "missed, with an error in a change of 21% (23% among films), against a bar of 11% and 64% for predicting no change", "least_change_taken_as_resolved": "26%"}, "refractive index": {"bar": "missed, with an error in a change of 4.1% among films, against a bar of 3.5% and 19% for predicting no change", "least_change_taken_as_resolved": "7%"}, "dielectric constant κ": {"bar": "missed, with an error in a change of 37% (45% among films), against a bar of 15% and 90% for predicting no change", "least_change_taken_as_resolved": "45%"}, "Tauc gap": {"bar": "missed, with an error in a change of 23%, against a bar of 9% and 39% for predicting no change", "least_change_taken_as_resolved": "26%"}, "mean bond length": {"bar": "missed, with an error in a change of 2.7% among films, against a bar of 2% and 22% for predicting no change", "least_change_taken_as_resolved": "4%"}, "mean coordination number": {"bar": "missed, with an error in a change of 13% (15% among films), against a bar of 10% and 69% for predicting no change", "least_change_taken_as_resolved": "17%"}}}, "atoms_in_the_cell": {"Al": 28, "O": 60, "Si": 7, "Zr": 2}, "density_g_per_cm3": 3.226, "youngs_modulus_gpa": 134.161, "mean_coordination": 4.676, "mean_bond_length_angstrom": 1.822, "formation_energy_ev_per_atom": -3.178, "static_dielectric_constant": 8.859, "refractive_index": 1.685, "tauc_gap_ev": 5.618, "bulk_modulus_gpa": 91.031, "shear_modulus_gpa": 53.478, "electronic_dielectric_constant": 2.796, "hse06_gap_between_levels_at_gamma_ev": 5.51, "failures": [], "structure_from_the_learned_potential": {"cubic_cell_side_angstrom": 10.29, "positions_angstrom": {"Al": [[4.086, 5.819, 2.972], [6.771, 7.388, 9.214], [1.84, 4.17, 2.076], [7.983, 5.848, 6.942], [2.031, 2.153, 4.92], [4.302, 6.05, 8.82], [10.081, 9.503, 0.338], [7.314, 3.788, 5.32], [4.549, 6.129, 6.082], [6.034, 3.294, 2.258], [4.983, 3.598, 7.751], [5.976, 1.401, 7.387], [3.702, 9.096, 2.314], [8.035, 6.228, 3.834], [1.053, 9.872, 5.605], [10.177, 2.363, 0.625], [7.532, 10.045, 9.003], [1.273, 0.07, 2.523], [9.365, 8.376, 7.699], [7.737, 8.328, 2.053], [9.751, 3.364, 7.766], [4.173, 8.998, 9.324], [7.463, 2.652, 9.842], [2.096, 3.582, 9.247], [6.603, 5.465, 1.056], [6.135, 0.051, 1.034], [5.472, 8.15, 4.092], [5.82, 8.94, 7.054]], "O": [[5.308, 1.628, 2.01], [9.18, 7.115, 6.336], [3.397, 3.305, 1.985], [3.048, 9.881, 8.368], [10.019, 2.081, 6.613], [5.711, 6.173, 10.061], [4.525, 7.504, 2.741], [4.18, 1.924, 7.543], [7.092, 5.643, 5.338], [6.078, 2.9, 6.282], [2.491, 5.806, 2.271], [1.868, 1.936, 8.733], [9.247, 2.713, 2.059], [2.384, 3.492, 6.025], [7.824, 1.001, 7.633], [0.841, 5.556, 5.587], [1.003, 0.618, 4.159], [3.683, 4.307, 9.014], [6.627, 2.886, 3.821], [0.977, 4.383, 7.991], [1.075, 3.216, 3.576], [5.846, 0.116, 6.028], [7.776, 6.408, 1.951], [5.393, 5.332, 7.442], [1.234, 8.185, 5.354], [3.65, 1.895, 4.156], [9.221, 2.816, 9.436], [0.301, 0.692, 1.123], [4.785, 9.731, 3.657], [8.023, 6.35, 8.605], [6.174, 2.767, 8.744], [5.176, 7.789, 5.797], [2.155, 0.793, 6.29], [7.174, 7.856, 3.78], [9.748, 6.932, 3.843], [3.127, 7.317, 9.458], [7.483, 8.627, 7.739], [7.07, 8.659, 0.23], [5.699, 10.18, 8.545], [1.29, 8.655, 0.212], [0.87, 6.235, 0.07], [8.708, 4.377, 4.09], [0.671, 7.693, 8.107], [7.319, 0.966, 0.067], [9.255, 9.549, 9.141], [2.883, 0.598, 2.012], [8.166, 1.046, 4.998], [7.085, 10.022, 2.487], [5.455, 4.949, 2.29], [7.035, 3.741, 0.865], [9.474, 8.533, 1.689], [3.012, 5.963, 7.065], [0.152, 5.014, 2.248], [5.177, 7.803, 8.357], [1.296, 3.421, 0.517], [9.773, 9.802, 6.501], [8.465, 4.162, 6.87], [4.574, 9.45, 0.726], [4.165, 5.431, 4.61], [1.941, 8.677, 2.633]], "Si": [[1.875, 4.876, 6.616], [1.483, 7.429, 9.445], [2.819, 1.062, 7.781], [3.718, 1.86, 2.563], [8.917, 0.929, 6.412], [0.179, 6.995, 5.308], [9.833, 3.768, 3.103]], "Zr": [[0.734, 7.019, 1.932], [6.317, 0.858, 4.173]]}}, "structure_relaxed_by_dft": {"cubic_cell_side_angstrom": 10.254, "positions_angstrom": {"Al": [[4.066, 5.892, 2.977], [6.763, 7.346, 9.178], [1.924, 4.157, 2.092], [7.901, 5.778, 6.9], [2.032, 2.124, 4.934], [4.305, 6.014, 8.779], [10.063, 9.481, 0.3], [7.324, 3.662, 5.253], [4.548, 6.092, 6.034], [5.711, 3.373, 2.21], [4.977, 3.561, 7.692], [5.964, 1.371, 7.365], [3.657, 9.088, 2.31], [7.99, 6.158, 3.803], [1.013, 9.826, 5.572], [10.185, 2.366, 0.614], [7.505, 10.002, 8.984], [1.197, 0.042, 2.515], [9.317, 8.359, 7.623], [7.745, 8.309, 2.058], [9.72, 3.386, 7.777], [4.159, 8.935, 9.309], [7.413, 2.647, 9.852], [2.128, 3.545, 9.215], [6.625, 5.461, 1.055], [6.122, 0.052, 1.075], [5.48, 8.207, 4.085], [5.801, 8.889, 7.029]], "O": [[5.27, 1.556, 1.992], [9.116, 7.06, 6.303], [3.584, 3.319, 2.044], [3.036, 9.8, 8.34], [10.06, 2.068, 6.688], [5.698, 6.145, 10.03], [4.492, 7.555, 2.774], [4.167, 1.875, 7.521], [7.049, 5.555, 5.285], [6.023, 2.842, 6.223], [2.53, 5.809, 2.174], [1.863, 1.9, 8.728], [9.247, 2.707, 2.034], [2.398, 3.454, 6.041], [7.797, 0.994, 7.621], [0.848, 5.512, 5.571], [0.965, 0.622, 4.146], [3.706, 4.263, 8.972], [6.456, 2.961, 3.735], [1.0, 4.373, 7.993], [1.148, 3.178, 3.559], [5.9, 0.083, 5.982], [7.845, 6.385, 1.906], [5.401, 5.295, 7.389], [1.212, 8.143, 5.336], [3.643, 1.847, 4.166], [9.182, 2.847, 9.44], [0.3, 0.697, 1.094], [4.741, 9.767, 3.643], [7.98, 6.269, 8.571], [6.171, 2.746, 8.692], [5.166, 7.757, 5.764], [2.137, 0.751, 6.271], [7.148, 7.793, 3.746], [9.708, 6.872, 3.817], [3.111, 7.249, 9.436], [7.455, 8.566, 7.729], [7.063, 8.626, 0.239], [5.681, 10.125, 8.508], [1.31, 8.641, 0.178], [0.794, 6.224, 0.044], [8.705, 4.315, 4.076], [0.66, 7.683, 8.042], [7.295, 0.952, 0.081], [9.238, 9.525, 9.069], [2.802, 0.611, 1.989], [8.101, 1.432, 5.037], [7.078, 9.993, 2.533], [5.478, 5.107, 2.331], [6.874, 3.709, 0.882], [9.476, 8.564, 1.7], [3.027, 5.943, 7.06], [0.225, 4.974, 2.261], [5.158, 7.754, 8.33], [1.4, 3.37, 0.559], [9.645, 9.789, 6.375], [8.431, 4.105, 6.835], [4.556, 9.419, 0.737], [4.014, 5.418, 4.594], [1.916, 8.641, 2.631]], "Si": [[1.893, 4.854, 6.606], [1.467, 7.398, 9.386], [2.803, 1.019, 7.764], [3.707, 1.786, 2.572], [8.882, 1.016, 6.397], [0.163, 6.942, 5.288], [9.846, 3.73, 3.099]], "Zr": [[0.713, 6.981, 1.918], [6.231, 0.972, 4.16]]}}, "run_times": ["melt and quench on the learned potential PET-MAD-S 1.6 (with VASP's single points, to correct its pressure), 6 runs (97 to 102 atoms): 4,416 to 7,203 s each on 4 vCPUs (AMD EPYC, Intel Xeon).", "r²SCAN+rVV10 relaxation in VASP, 6 runs (97 to 102 atoms): 290 to 668 s each on 16 vCPUs (AMD EPYC).", "r²SCAN response to a field in VASP, 4 runs (97 to 102 atoms): 441 to 1,284 s each on 16 vCPUs (AMD EPYC, Intel Xeon).", "r²SCAN+rVV10 force constants in VASP, 4 runs (97 to 102 atoms): 243 to 877 s each on 16 vCPUs (AMD EPYC, Intel Xeon).", "r²SCAN+rVV10 elastic constants in VASP, 6 runs (97 to 102 atoms): 674 to 916 s each on 16 vCPUs (AMD EPYC, Intel Xeon).", "HSE06 levels in VASP, 4 runs (97 to 102 atoms): 68 to 135 s each on 16 vCPUs (AMD EPYC, Intel Xeon).", "r²SCAN optical spectrum in VASP, 4 runs (97 to 102 atoms): 225 to 806 s each on 16 vCPUs (AMD EPYC, Intel Xeon)."]}